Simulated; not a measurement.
{"material": "amorphous Si₁₆Se₇₃Te₁₁", "nominal_atomic_percent": {"Se": 73.0, "Si": 16.0, "Te": 11.0}, "how_its_cells_were_made": "A learned potential (a NEP) cooled 6 melts of about 100 atoms (starting temperature 1200 K) at 0.7 K/ps, under 0.3 GPa, and another, PET-MAD, annealed them. VASP, in r²SCAN+rVV10 without spin, then relaxed each glass's atoms and volume at 0 K. The melts were cooled under a load, which was chosen to bring six trial glasses near their measured densities. So fast a quench leaves more disorder than a real glass has, and the composition may really crystallise or unmix.", "cell": "Number 3 of 6. One cell's values scatter about the glass's.", "atoms_in_the_cell": {"Se": 73, "Si": 16, "Te": 11}, "structure": {"method": "A learned potential's quench, last relaxed in r²SCAN+rVV10 by our DFT code.", "cubic_cell_side_angstrom": 14.514, "positions_angstrom": {"Se": [[5.73, 12.1, 6.13], [6.07, 8.67, 4.61], [6.89, 9.31, 8.94], [1.55, 2.3, 2.59], [7.61, 2.8, 8.94], [2.77, 5.45, 9.23], [8.89, 7.5, 2.64], [6.65, 11.46, 13.83], [13.74, 6.44, 10.39], [4.21, 4.29, 2.61], [6.17, 5.85, 12.55], [4.55, 12.58, 10.78], [9.04, 3.75, 12.2], [11.2, 2.07, 9.66], [2.43, 11.47, 13.51], [7.83, 5.25, 5.88], [5.77, 7.52, 7.83], [4.03, 11.52, 3.1], [9.67, 1.25, 0.02], [7.44, 1.32, 5.68], [10.57, 3.05, 6.04], [6.41, 0.27, 12.76], [2.25, 5.41, 1.78], [0.41, 12.86, 4.77], [4.05, 0.39, 0.71], [12.53, 8.34, 2.12], [13.96, 4.95, 4.19], [1.17, 9.81, 9.46], [1.06, 8.25, 13.75], [2.08, 7.4, 3.02], [0.74, 10.7, 2.21], [2.35, 13.65, 5.95], [11.64, 11.75, 3.09], [13.22, 12.76, 10.22], [7.83, 11.22, 2.88], [9.37, 10.16, 5.71], [2.72, 0.63, 13.22], [8.29, 12.09, 10.51], [6.92, 5.17, 0.19], [3.77, 1.71, 10.22], [4.42, 0.56, 8.2], [5.25, 3.58, 0.67], [3.15, 9.79, 8.26], [8.54, 3.51, 2.76], [0.53, 0.76, 8.35], [13.51, 5.58, 0.23], [13.44, 4.19, 7.85], [10.02, 0.29, 10.68], [4.31, 2.35, 6.73], [6.94, 0.06, 2.28], [13.74, 13.93, 12.2], [1.28, 5.66, 11.14], [10.9, 9.94, 8.88], [13.35, 0.1, 1.12], [14.42, 1.53, 11.38], [4.19, 8.78, 11.49], [11.24, 6.74, 5.89], [13.24, 8.57, 11.53], [11.29, 4.91, 0.7], [4.53, 8.45, 0.47], [5.77, 1.19, 4.03], [5.1, 5.85, 9.37], [2.68, 9.82, 5.92], [13.02, 11.08, 14.06], [11.01, 8.84, 11.02], [0.23, 7.51, 6.43], [10.45, 0.42, 3.57], [11.91, 12.96, 7.14], [2.55, 0.11, 2.43], [14.47, 3.64, 13.87], [10.11, 5.56, 9.06], [9.92, 13.41, 0.24], [3.02, 5.11, 5.62]], "Si": [[9.42, 3.56, 9.95], [1.23, 6.24, 4.8], [9.94, 5.1, 6.8], [8.16, 9.22, 3.94], [8.52, 3.23, 5.03], [4.37, 0.13, 11.74], [6.6, 12.65, 11.87], [13.03, 10.52, 1.79], [11.44, 13.7, 1.92], [3.08, 9.27, 13.41], [3.59, 11.85, 5.35], [0.67, 10.39, 14.47], [5.95, 10.93, 4.16], [13.29, 5.73, 6.27], [5.66, 8.0, 13.07], [8.85, 1.33, 2.16]], "Te": [[13.02, 0.69, 6.9], [1.77, 3.17, 6.95], [12.55, 3.05, 12.16], [13.63, 1.76, 3.08], [7.81, 9.33, 13.07], [7.88, 0.07, 9.25], [9.99, 5.93, 13.27], [1.0, 12.4, 9.19], [13.71, 11.27, 6.25], [10.27, 8.7, 0.89], [9.05, 8.57, 7.71]]}}, "density": {"method": "The volume that VASP's r²SCAN+rVV10 gave after the learned potential's quench.", "known_error": "It was about 4% under the measured density in 32 chalcogenide glasses and films.", "g_per_cm3": 4.14}, "thermal_conductivity": {"method": "Calculated by the harmonic theory of Allen and Feldman, in r²SCAN+rVV10 without spin, by our plane-wave PAW DFT code. That relaxed the cell's atoms again at its volume, to 0.003 eV/Å, and found its force constants by perturbation theory, at 300 eV and Γ. They were interpolated to 4×4×4 wavevectors. The long-ranged forces of the Born charges are left out in this cell, where the filled and empty levels at that k-point, which may be a defect's, lie within 0.5 eV, and the levels there are smeared by 0.05 eV. A mode's diffusivity sums its couplings to the others by the heat flux, and we gave that sum's delta function a Gaussian's standard deviation of 0.38 meV, which is four spacings of the lower half of the modes. The modes have Bose–Einstein statistics, and the structure is frozen at every temperature. Anharmonicity, the long free paths of sound waves, any electrons' heat and a film's interfaces are left out.", "known_error": "It usually reads low, and it failed its check on changes. For about 35 chalcogenide glasses and films at room temperature, it gave a median of about 0.75 of the measured value, and 0.6 to 1.15 for eight in ten. Most bulk selenides read about 0.7, as did Ge₂Sb₂Te₅, the best-measured film, while one laboratory's films and two Te-rich glasses mostly read high. It followed the changes among bulk Ge–Ga–Se glasses, but among like tellurides it did worse than assuming none. Other temperatures are unchecked, and many such glasses soften or crystallise below 600 K.", "at_300_k_w_per_m_k": 0.132, "along_x_y_and_z_at_300_k_w_per_m_k": [0.157, 0.12, 0.118], "by_temperature_w_per_m_k": {"100 K": 0.122, "150 K": 0.127, "200 K": 0.13, "250 K": 0.131, "300 K": 0.132, "400 K": 0.133, "500 K": 0.133, "600 K": 0.133}}, "run_times": ["r²SCAN+rVV10 relaxation, perturbation theory and Allen–Feldman sums in our DFT code (100 atoms): 904 s on 16 vCPUs (AMD EPYC)."]}